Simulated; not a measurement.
{"formula": "CaPdSb", "space_group": "Pnma", "property": "relaxed structure and formation energy", "method": {"name": "r²SCAN", "program": "dft", "known_error": "On compounds other than oxides and halides in our tests, it missed measured formation enthalpies by 0.06 eV per atom and volumes by 1.6% on average. Its competing phases and elements may have used any of our builds. Put on one zero, their energies agreed within 0.13 meV per atom in nine of ten, but about one magnetic run in fifty ended in another state."}, "notes": ["A learned potential took the relaxation's first steps, and DFT finished it. No distortion of lower symmetry was looked for, except any that an order of spins or orbitals brings, so the crystal may be unstable against one.", "The values with spin–orbit coupling rest on a further run, with no atom moved. All the others leave it out.", "The hull is built from a list of measured and predicted phases of these elements, in the same method. Most of those were relaxed by a learned potential and then loosely by DFT, which in a few left the potential's cell as it was.", "In our tests the cohesive energies of 22 transition metals missed by 0.4 eV per atom on average, and a compound carries its elements' errors in proportion.", "The states at the Fermi level are averaged over about 0.1 eV.", "The formation energy is relative to fcc Ca, fcc Pd (ferromagnetic in r²SCAN, unlike the real metal; the moments lower that metal by about 10 meV per Pd atom) and rhombohedral Sb.", "The relaxed crystal is itself among the listed phases, one from the Materials Project."], "values": {"formation_energy_eV_per_atom": -1.014, "energy_above_hull_meV_per_atom": 0, "cohesive_energy_eV_per_atom": 3.92, "band_gap_eV": 0.0, "states_at_fermi_level_per_eV_per_atom": 0.46, "unenhanced_sommerfeld_coefficient_mJ_per_K2_per_mol_of_atoms": 1.08, "density_g_per_cm3": 6.56, "volume_Å3_per_atom": 22.64, "magnetic_order": "none", "formation_energy_with_spin_orbit_eV_per_atom": -1.01, "band_gap_with_spin_orbit_eV": 0.0, "states_at_fermi_level_with_spin_orbit_per_eV_per_atom": 0.46, "dimensions_of_bonding": 3, "is_polar": false, "nearest_neighbours_Å": {"Pd–Sb": 2.7, "Ca–Pd": 3.17}, "neighbours": {"Ca": "6 Pd at 3.17 to 3.46 Å, 6 Sb at 3.20 to 3.41 Å and 4 Ca (2 at 3.77 and 2 at 3.97 Å)", "Pd": "4 Sb (2 at 2.70, 1 at 2.73 and 1 at 2.84 Å) and 6 Ca at 3.17 to 3.46 Å", "Sb": "4 Pd (2 at 2.70, 1 at 2.73 and 1 at 2.84 Å) and 6 Ca at 3.20 to 3.41 Å"}, "shortest_distances_of_other_pairs_Å": {"Pd–Pd": 3.78}, "lowest_mixture_of_other_formulas": [{"formula": "Ca3Pd4Sb4", "space_group": "Immm", "share_of_atoms": 0.524, "formation_energy_eV_per_atom": -0.905, "structure_is_by_analogy": true}, {"formula": "Ca3PdSb2", "space_group": "Pnma", "share_of_atoms": 0.286, "formation_energy_eV_per_atom": -1.141, "structure_is_from": "Alexandria"}, {"formula": "CaPd2Sb", "space_group": "Pnma", "share_of_atoms": 0.191, "formation_energy_eV_per_atom": -0.836, "structure_is_from": "Alexandria"}], "energy_above_that_mixture_meV_per_atom": -54}, "structure": {"cell": {"a": 7.39, "b": 4.636, "c": 7.93}, "sites": [["Ca", "4c", 0.0053, 0.25, 0.2034], ["Pd", "4c", 0.3167, 0.25, 0.9201], ["Sb", "4c", 0.2001, 0.25, 0.5936]], "relaxed_in": "r²SCAN", "before_relaxation": {"source": "a calculated one from the Materials Project", "space_group": "Pnma", "cell": {"a": 7.428, "b": 4.623, "c": 7.942}, "sites": [["Ca", "4c", 0.005, 0.25, 0.202], ["Pd", "4c", 0.3174, 0.25, 0.9195], ["Sb", "4c", 0.1993, 0.25, 0.5941]]}}, "notes_on_the_results": {"notes": ["Learned potentials relaxed some other structures of this formula and put them higher, and DFT didn't calculate them. The nearest is in space group F-43m, and is estimated to lie about 95 meV per atom higher.", "No lower state came from starting with parallel or opposed spins."]}, "run_times": {"relaxation_and_ground_state": ["The learned potential PET-MAD, first guess at the structure, which DFT may not use (12 atoms): 11 s on 4 vCPUs (Intel Xeon).", "r²SCAN single point, 8 runs (12 atoms): from 16 s (128 k-points, light settings) to 42 s (128 k-points, spin-polarised, light settings) on 4 vCPUs (AMD EPYC), summing to 4.0 min.", "r²SCAN single point, 3 runs (spin-polarised, light settings): from 11 s (12 atoms, 128 k-points) to 26 s (24 atoms, 64 k-points) on 16 vCPUs (AMD EPYC), summing to 58 s.", "r²SCAN relaxation (12 atoms, 144 k-points, 4 steps): 12 s on 16 vCPUs (AMD EPYC).", "r²SCAN single point with band energies (12 atoms, 168 k-points, bands at 141 k-points): 18 s on 16 vCPUs (AMD EPYC).", "r²SCAN single point with density of states (12 atoms, 72 k-points, 576-point k-mesh for the density of states): 15 s on 16 vCPUs (AMD EPYC).", "r²SCAN+SOC single point with density of states (12 atoms, 72 k-points, 576-point k-mesh for the density of states): 43 s on 16 vCPUs (AMD EPYC).", "Together these used 56 vCPU-minutes."]}}